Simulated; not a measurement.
{"formula": "Cu9O2(PO4)4(OH)2", "space_group": "P-1", "property": "orbital make-up of the electronic states", "method": {"name": "r²SCAN+U (U = 3 eV on Cu), with Löwdin's projections of the states", "program": "our DFT code", "known_error": "In our tests on eleven compounds of Cr to Ni, VASP's U, which acts on other orbitals than our DFT code's, gave the d states 1 to 9 points more of the valence edge, in one made the lowest empty state another band's, and moved the d states' centre up by up to 0.4 eV and the anion's p down by up to 0.6 in the five where those were compared, while another choice of orbitals often changes a share by 10 to 60% of itself."}, "notes": ["Our DFT code projects the states on free atoms' orbitals, made orthogonal by Löwdin's method, and our own script averages over energy, so counts and shares are approximate.", "A shell's centre is the mean energy of the middle 80% of its filled states, over all its element's atoms, and its marks are the means around their 10% and 90% points. Its count includes its share of the bonds, so a formally empty shell has one too.", "What a shell has below the lowest energy that is counted, as in the 2s bands of N, O and F, is left out, so its count can be short.", "Energies are from the valence-band top, and states are counted down to −12 eV. A shell may have gaps between its marks, so its centre is a mean and needn't be a level. Weight in a distant band can pull a mark far out, and the centre too.", "The U lowers the filled states of the shell that it acts on and raises the empty ones, so these figures depend on its size.", "The shares of the highest filled and the lowest empty state are means over any states that are degenerate with them. Those within 0.3 eV can differ, since a flatter band nearby can outweigh that state.", "The rest of the states lies in shells that aren't named, such as most elements' outer s, or in no orbital, as between the atoms. Most metals' empty p shells aren't projected on, so their neighbours' counts and shares take in part of that weight.", "The remaining notes are on the crystal's structure and ground state.", "In our tests on ten oxides and oxychlorides of divalent Cu, the gap in r²SCAN with a U missed measured ones by 0.4 eV on average, and was from 1.0 too narrow to 0.4 too wide.", "r²SCAN+U can choose the wrong magnetic order, or give one to a crystal that really has none."], "caution": "The crystal's structure or ground state is in some doubt; see the notes after the results.", "values": {"filled_shells": {"Cu 3d": {"electrons_per_atom": 9.2, "centre_eV": -3.3, "lower_mark_eV": -5.6, "upper_mark_eV": -1.4}, "H 1s": {"electrons_per_atom": 0.3, "centre_eV": -6.54, "lower_mark_eV": -7.2, "upper_mark_eV": -3.5}, "P 3p": {"electrons_per_atom": 1.0, "centre_eV": -5.71, "lower_mark_eV": -7.1, "upper_mark_eV": -2.6}, "O 2p": {"electrons_per_atom": 5.1, "centre_eV": -3.5, "lower_mark_eV": -7.0, "upper_mark_eV": -0.8}}, "shares_within_0.3_eV_of_the_valence_band_top_percent": {"O 2p": 73, "Cu 3d": 24, "the rest": 3}, "shares_within_0.3_eV_of_the_conduction_band_bottom_percent": {"Cu 3d": 71, "O 2p": 22, "P 3p": 1, "the rest": 6}, "shares_of_the_highest_filled_state_percent": {"O 2p": 71, "Cu 3d": 25, "the rest": 4}, "shares_of_the_lowest_empty_state_percent": {"Cu 3d": 74, "O 2p": 18, "the rest": 8}}, "structure": {"cell": {"a": 5.926, "b": 8.17, "c": 8.845, "alpha": 113.65, "beta": 102.49, "gamma": 94.31}, "sites": [["Cu", "1a", 0, 0, 0], ["Cu", "2i", 0.0256, 0.3227, 0.3569], ["Cu", "2i", 0.1804, 0.4009, 0.0565], ["Cu", "2i", 0.3179, 0.217, 0.6798], ["Cu", "2i", 0.4337, 0.179, 0.2887], ["H", "2i", 0.1307, 0.0438, 0.3784], ["P", "2i", 0.2002, 0.753, 0.4064], ["P", "2i", 0.3386, 0.7283, 0.9703], ["O", "2i", 0.0091, 0.8255, 0.3147], ["O", "2i", 0.0851, 0.5985, 0.4386], ["O", "2i", 0.1555, 0.5667, 0.9452], ["O", "2i", 0.1644, 0.2431, 0.1669], ["O", "2i", 0.221, 0.1697, 0.4343], ["O", "2i", 0.2736, 0.9093, 0.0775], ["O", "2i", 0.3331, 0.9066, 0.583], ["O", "2i", 0.3332, 0.7121, 0.7903], ["O", "2i", 0.3667, 0.6729, 0.2953], ["O", "2i", 0.414, 0.2824, 0.9357]], "relaxed_in": "r²SCAN+U (U = 3 eV on Cu)", "starting_structure": "a measured one from the Crystallography Open Database"}, "ground_state": {"method": "r²SCAN+U", "program": "our DFT code", "energy_above_hull_meV_per_atom": 0, "magnetic_order": "antiferromagnetic"}, "notes_on_the_results": {"notes": ["The remaining notes are on the crystal's structure and ground state.", "The electrons with a U may settle in several states, and this is the lowest that a search found in this cell."]}, "run_times": {"this_property": ["Our DFT code, r²SCAN+U single point with density of states (70 atoms, 45 k-points, 280-point k-mesh for the density of states, spin-polarised): 19 min on 16 vCPUs (AMD EPYC)."]}}